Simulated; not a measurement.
{"formula": "Cu2O", "space_group": "Pn-3m", "property": "a dopant's or impurity's charge states, levels and formation energy", "of": {"defect": "Fe on Cu's site"}, "series": ["Guests on Cu's site in Cu2O (Pn-3m)", "Fe on Cu's site in different crystals"], "results": {"r²SCAN": {"method": {"name": "r²SCAN supercell at one k-point, searched from several starting structures in PBEsol, corrected for its size, and set against HSE06's band edges, with the energies of the states that are stable or nearly so from a larger supercell of 120 atoms", "program": "VASP 6.6.1 for the supercells and the alignment of the band edges, and our DFT code for the host's permittivities, gap in HSE06 and competing phases, with our own scripts for the search, the relaxations and the size correction", "known_error": "As it's run here, against 45 measured levels of 3d metals on a site (19 in Si or Ge), this method was 0.21 eV off on average, or 17% of the gap (101% at worst), and mostly too high, where guessing mid-gap is 24% off. Any that it didn't find in the gap (8) count as at its edge. That missed our pass mark, since it often mistook the change from one guest to another. As it's run here, 30 levels of 3d metals were 0.19 eV from measured ones on average, or 22% of their mean depth, and mostly too high. Any that it didn't find in the gap (1) count as at its edge. The tests of the method as it's run here weren't blind: the calculation, and our rules for which values count, were refined after results on those cases had been seen, though nothing was fitted to them. With earlier builds and no larger supercell, a blind test passed our mark on 28 levels of Ti to Cu, nearly all in tetrahedral semiconductors, whose depths were 0.18 eV from measured ones on average (21% of the mean depth), though both in gaps of over 3.5 eV were 0.8 eV too high. Formation energies were checked only for 8 interstitial 3d metals in Si, and were 0.43 eV (16%) from measured ones on average, and mostly too low.", "formation_energies": "They are VASP's, all lowered by 0.04 eV, which is our DFT code's difference from it on single points at a charge of +1, each with its own elements. That is because VASP's PAW files here are lighter."}, "values": {"host_band_gap_in_HSE06_eV": 2.03, "stable_charges": [1, 0], "transition_levels": [{"charges": "+1/0", "above_valence_band_eV": 1.07, "below_conduction_band_eV": 0.96}], "formation_energy_with_fermi_level_at_valence_band_top_eV": {"+1": 1.06, "0": 2.13}, "formation_energy_with_fermi_level_in_mid_gap_eV": 2.07, "growth_for_these_energies": {"favours_the_defect": "most", "chemical_potentials_from_elements_at_0_K_eV": {"Fe": -1.89, "Cu": 0.0}, "in_equilibrium_with": ["the phases into which the crystal would decompose, in its place", "elemental Cu", "solid CuO from the Materials Project", "solid Fe₂O₃ from the Materials Project"]}, "unpaired_electrons": {"+1": 4, "0": 3}, "capture_of_a_carrier": {"charge_before": 0, "captures": "hole", "zero_phonon_line_eV": 1.07, "relaxation_energy_eV": 0.07, "mean_phonon_energy_meV": null, "huang_rhys_factor": null, "classical_barrier_to_nonradiative_capture_eV": null, "emission_peak_if_radiative_eV": 1.0, "emission_width_at_300_K_eV": 0.14}, "further_charges_may_be_stable": true}, "bader_charges": {"method": "Bader's partition of r²SCAN's density in our DFT code, on VASP's structures and spins, in units of e. They are usually much smaller than formal charges.", "by_the_cell's_charge": {"+1": {"guest": 1.01, "atom_that_it_replaces": 0.57, "nearest_neighbours": [{"element": "O", "count": 2, "mean_charge": -1.18, "in_the_perfect_crystal": -1.15}]}, "0": {"guest": 0.79, "atom_that_it_replaces": 0.57, "nearest_neighbours": [{"element": "O", "count": 2, "mean_charge": -1.19, "in_the_perfect_crystal": -1.15}]}}}, "second_code": {"method": "Our DFT code repeated the stable states in r²SCAN as single points on VASP's structures and spins, with its own PAW files and its own energies of the elements. It then searched each for a lower electronic state, with the spin free and the atoms held. The structures, the band edges, any change in a larger supercell and any hydrogen-like estimate are taken from the first calculation, so those aren't checked.", "levels_above_valence_band": {"(+1/0)": {"VASP_eV": 1.07, "dft_eV": 1.07, "difference_as_percent_of_the_gap": 0.1}}, "formation_energy_from_the_elements_in_mid_gap": {"VASP_eV": 0.23, "dft_eV": 0.19, "difference_as_percent": -16.4}, "search_by_charge": {"+1": "It found no state more than 0.05 eV lower.", "0": "It found no state more than 0.05 eV lower."}}}, "HSE06": {"method": {"name": "HSE06 supercell at one k-point, with the atoms relaxed from where r²SCAN left them after a search in PBEsol, and corrected for its size, with r²SCAN's changes of energy in a larger supercell of 120 atoms", "program": "Our DFT code, after the semilocal runs in VASP 6.6.1, with our own scripts for the search, the relaxations and the size correction", "known_error": "As it's run here, against 45 measured levels of 3d metals on a site (19 in Si or Ge), this method was 0.18 eV off on average, or 16% of the gap (101% at worst), where guessing mid-gap is 24% off. Any that it didn't find in the gap (7) count as at its edge. That missed our pass mark, since it often mistook the change from one guest to another. As it's run here, 30 levels of 3d metals were 0.18 eV from measured ones on average, or 21% of their mean depth. Any that it didn't find in the gap (5) count as at its edge. The tests of the method as it's run here weren't blind: the calculation, and our rules for which values count, were refined after results on those cases had been seen, though nothing was fitted to them."}, "values": {"host_band_gap_eV": 2.03, "stable_charges": [1, 0], "transition_levels": [{"charges": "+1/0", "above_valence_band_eV": 0.98, "below_conduction_band_eV": 1.05}], "capture_of_a_carrier": {"charge_before": 1, "captures": "electron", "zero_phonon_line_eV": 1.05, "relaxation_energy_eV": 0.08, "mean_phonon_energy_meV": null, "huang_rhys_factor": null, "classical_barrier_to_nonradiative_capture_eV": null, "emission_peak_if_radiative_eV": 0.96, "emission_width_at_300_K_eV": 0.16}}}, "DD-RSH-CAM": {"method": {"name": "DD-RSH-CAM supercell at one k-point, with the atoms relaxed from where r²SCAN left them after a search in PBEsol, and corrected for its size, with r²SCAN's changes of energy in a larger supercell of 120 atoms", "program": "Our DFT code, after the semilocal runs in VASP 6.6.1, with our own scripts for the search, the relaxations and the size correction", "known_error": "As it's run here, against 42 measured levels of 3d metals on a site (19 in Si or Ge), this method was 0.23 eV off on average, or 19% of the gap (89% at worst), where guessing mid-gap is 24% off. Any that it didn't find in the gap (7) count as at its edge. That missed our pass mark, since it often mistook the change from one guest to another. It gave no value for 3 more. As it's run here, 27 levels of 3d metals were 0.44 eV from measured ones on average, or 51% of their mean depth. We count that as a miss. Any that it didn't find in the gap (7) count as at its edge. It gave no value for 3 more, which may be the harder ones. The tests of the method as it's run here weren't blind: the calculation, and our rules for which values count, were refined after results on those cases had been seen, though nothing was fitted to them."}, "values": {"host_band_gap_eV": 2.34, "stable_charges": null, "transition_levels": [{"charges": "+1/0", "above_valence_band_eV": null, "below_conduction_band_eV": null}]}}}, "agreement": "The functionals r²SCAN and HSE06 agree that this defect can turn positive (a donor level), and that it is stable at a charge of +1 and 0. A level counts here however deep it is, and needn't dope the crystal. Further charges may be stable in r²SCAN. The defect has no settled list of charges in DD-RSH-CAM. The one level that can be compared is (+1/0): r²SCAN and HSE06 put it 53% and 48% of the way up their gaps, and differ by 5% of the gap. Levels that aren't settled in DD-RSH-CAM are left out of this comparison, and may differ more. These results aren't independent: the hybrids start from r²SCAN's structures and spins, or from each other's, and try no other charge, and r²SCAN takes HSE06's band edges. At a charge of +3 their spins differ, with a net moment of 0 μB in r²SCAN, 6 μB in HSE06 and 4 μB in DD-RSH-CAM.", "formation_energy_from_the_elements_in_mid_gap": {"about": "The guest comes from its element at 0 K, and any atom that it replaces returns to its own, so no compound limits their chemical potentials. The Fermi level is in the middle of HSE06's gap, and each method has its own lowest charge there. The elements have r²SCAN's structures and magnetic orders in each method, but for weak moments and moves worth under 0.05 eV, and any change that r²SCAN found in a larger supercell is added in each. Unless it's noted otherwise, the r²SCAN and rev-vdW-DF2 values are VASP's, shifted by our DFT code's difference from it on single points in r²SCAN. The HSE06 value comes from the same code and supercells as its levels, with no dispersion forces. The rev-vdW-DF2 value comes from single points in VASP on r²SCAN's structures and spins, at each charge within 0.5 eV of the lowest in r²SCAN. HSE06's and rev-vdW-DF2's formation energies haven't been checked against measurements. The charge in mid-gap is +1 in r²SCAN, 0 in HSE06, 0 in rev-vdW-DF2. HSE06's value rests on elemental Fe, and a hybrid is poorly suited to a magnetic metal.", "r²SCAN": {"program": "VASP, shifted towards our DFT code", "charge": 1, "energy_eV": 0.19}, "HSE06": {"program": "our DFT code", "charge": 0, "energy_eV": -0.17, "by_charge_with_fermi_level_at_valence_band_top_eV": {"+1": -1.16, "0": -0.17}}, "rev-vdW-DF2": {"program": "VASP, shifted towards our DFT code", "charge": 0, "energy_eV": 0.59}, "agreement": {"on_the_sign": "they disagree", "spread_eV": 0.76, "spread_as_percent_of_the_mean_size": 240}}, "explaining_quantities": {"about": "These are for the first supercell, and the charges that came out stable, except those whose energy is only an estimate. Each functional relaxes from the last one's structure, and stops once it's predicted to gain under 8 meV more (16 in r²SCAN, after its first step), so distances may be a few hundredths of an Å off its own minimum, or still the last one's. One k-point can split bonds that should be equal, by as much as 6% for a soft centre in a narrow gap, and so a splitting of that size doesn't show a real distortion. A guest's move off its site may be false too. Orbitals are Kohn–Sham ones at the supercell's one k-point, which misses the band edges, and count from that functional's own valence-band top with no correction for the cell's charge, so they aren't transition levels. The nearest atoms needn't all be bonded.", "host_band_edges_on_r²SCAN's_structure_with_the_mean_potentials_aligned": {"r²SCAN": {"valence_band_top_eV": 0.0, "conduction_band_bottom_eV": 0.79}, "HSE06": {"valence_band_top_eV": -0.82, "conduction_band_bottom_eV": 1.21}}, "host_static_permittivity_in_r²SCAN_principal_values": [9.2, 9.2, 9.2], "r²SCAN": {"moments_and_shares": "within VASP's atomic spheres", "nearest_atoms_of_the_replaced_atom_Å": {"O": [1.84, 1.84]}, "by_charge": {"+1": {"no_atom_moved_in_this_functional": true, "nearest_atoms_Å": {"O": [1.84, 1.84]}, "guest_off_its_site_Å": 0.0, "largest_move_of_a_host_atom_Å": 0.07, "the_cell's_moment_μB": 4, "moment_on_the_guest_μB": 3.28, "highest_filled_orbital": {"eV": -0.18, "percent_on_the_guest": 0}, "lowest_empty_orbital": {"eV": 0.44, "percent_on_the_guest": 31}}, "0": {"no_atom_moved_in_this_functional": true, "nearest_atoms_Å": {"O": [1.85, 1.85]}, "guest_off_its_site_Å": 0.0, "largest_move_of_a_host_atom_Å": 0.08, "the_cell's_moment_μB": 3, "moment_on_the_guest_μB": 3.04, "highest_filled_orbital": {"eV": 0.5, "percent_on_the_guest": 31}, "lowest_empty_orbital": {"eV": 1.15, "percent_on_the_guest": 2}}}}, "HSE06": {"moments_and_shares": "Hirshfeld's and Voronoi's, in our DFT code", "nearest_atoms_of_the_replaced_atom_Å": {"O": [1.84, 1.84]}, "by_charge": {"+1": {"nearest_atoms_Å": {"O": [1.85, 1.85]}, "guest_off_its_site_Å": 0.0, "largest_move_of_a_host_atom_Å": 0.06, "the_cell's_moment_μB": 4, "moment_on_the_guest_μB": 3.46, "highest_filled_orbital": {"eV": -0.18, "percent_on_the_guest": 1}, "lowest_empty_orbital": {"eV": 1.51, "percent_on_the_guest": 35}}, "0": {"nearest_atoms_Å": {"O": [1.85, 1.85]}, "guest_off_its_site_Å": 0.0, "largest_move_of_a_host_atom_Å": 0.05, "the_cell's_moment_μB": 3, "moment_on_the_guest_μB": 3.09, "highest_filled_orbital": {"eV": 0.92, "percent_on_the_guest": 37}, "lowest_empty_orbital": {"eV": 2.43, "percent_on_the_guest": 2}}}}, "DD-RSH-CAM": {"moments_and_shares": "Hirshfeld's and Voronoi's, in our DFT code", "nearest_atoms_of_the_replaced_atom_Å": {"O": [1.84, 1.84]}, "by_charge": {"+3": {"is_settled": false, "nearest_atoms_Å": {"O": [1.87, 1.87]}, "guest_off_its_site_Å": 0.05, "largest_move_of_a_host_atom_Å": 0.14, "the_cell's_moment_μB": 4, "moment_on_the_guest_μB": 3.5, "highest_filled_orbital": {"eV": 1.3, "percent_on_the_guest": 0}, "lowest_empty_orbital": {"eV": 2.57, "percent_on_the_guest": 2}}, "+1": {"is_settled": false, "nearest_atoms_Å": {"O": [1.87, 1.87]}, "guest_off_its_site_Å": 0.0, "largest_move_of_a_host_atom_Å": 0.05, "the_cell's_moment_μB": 4, "moment_on_the_guest_μB": 3.5, "highest_filled_orbital": {"eV": 0.66, "percent_on_the_guest": 1}, "lowest_empty_orbital": {"eV": 2.94, "percent_on_the_guest": 26}}, "0": {"is_settled": false, "nearest_atoms_Å": {"O": [1.88, 1.88]}, "guest_off_its_site_Å": 0.0, "largest_move_of_a_host_atom_Å": 0.04, "the_cell's_moment_μB": 3, "moment_on_the_guest_μB": 3.46, "highest_filled_orbital": {"eV": 1.38, "percent_on_the_guest": 32}, "lowest_empty_orbital": {"eV": 3.23, "percent_on_the_guest": 2}}}}}, "structure": {"host": {"relaxed_in": "r²SCAN", "relaxed_by": "our DFT code", "origin_choice": 2, "cell": {"a": 4.247}, "sites": [["Cu", "4b", 0, 0, 0], ["O", "2a", 0.25, 0.25, 0.25]], "starting_structure": "a measured one from the Crystallography Open Database"}, "defect_in_r²SCAN": {"supercell_vectors_Å": [[0.0, -4.247, -8.493], [-8.493, 0.0, 4.247], [-4.247, 8.493, 0.0]], "the_16_nearest_atoms_from_the_guest_by_charge_Å": {"+1": [["O", 1.07, 1.07, 1.06], ["O", -1.07, -1.07, -1.05], ["Cu", 2.07, 0.01, -2.07], ["Cu", -2.08, -0.01, 2.07], ["Cu", -2.09, 2.06, 0.0], ["Cu", 2.09, -2.07, 0.0], ["Cu", 0.0, 2.08, -2.08], ["Cu", -0.01, -2.08, 2.08], ["Cu", -0.02, 2.12, 2.11], ["Cu", 0.02, -2.12, -2.11], ["Cu", 2.12, -0.01, 2.13], ["Cu", -2.12, 0.0, -2.12], ["Cu", 2.13, 2.13, -0.02], ["Cu", -2.13, -2.13, 0.02], ["O", -1.05, 3.17, -1.04], ["O", 1.05, -3.17, 1.04]], "0": [["O", 1.06, 1.07, 1.07], ["O", -1.07, -1.06, -1.07], ["Cu", 2.09, 2.09, -0.07], ["Cu", -2.1, -2.09, 0.07], ["Cu", -0.06, 2.09, 2.1], ["Cu", 0.05, -2.1, -2.1], ["Cu", 2.1, -0.05, 2.1], ["Cu", -2.11, 0.05, -2.09], ["Cu", 2.11, -2.09, 0.0], ["Cu", -2.12, 2.09, 0.0], ["Cu", 2.12, 0.01, -2.12], ["Cu", -2.12, -0.01, 2.12], ["Cu", -0.01, 2.12, -2.13], ["Cu", 0.0, -2.12, 2.14], ["O", 1.06, -3.18, 1.06], ["O", -1.07, 3.18, -1.06]]}}}, "notes": {"on all the methods": ["Charges from +3 to −1 were calculated, in a supercell of 54 atoms whose images lie 9.5 Å apart. There, at one mean-value k-point, away from Γ, VASP relaxed 34 defect structures with PBEsol, and then, with r²SCAN, the best at each charge that the defect held. A relaxation stops, often at its first step in the second functional, once it is predicted to gain under 4 meV more in the first or 8 meV in the second (16 after its first step), and that gain is counted. One that runs out of steps may have up to 50 meV left. The size correction (after Kumagai and Oba) uses a static permittivity of 9.2. Of the structures in PBEsol, 8 began from random distortions, at charges of +1 and 0. Where PBEsol left other forms near the best there, the lowest few were relaxed in r²SCAN too. Last, one in PBEsol began from the best structure of a nearby charge. That stage found no clearly lower state that is counted.", "Only the nearest neighbours are listed, so longer bonds may be left out.", "Every value leaves out spin–orbit coupling, which in r²SCAN narrows the host's gap by 0.09 eV (11%).", "The host was relaxed with its symmetry kept. On a coarser k-mesh that both codes took, VASP's gap with the supercell's PAW files differs from our DFT code's in HSE06 by +0.007 eV (+0.4%), and in DD-RSH-CAM by +0.018 eV (+0.8%).", "DD-RSH-CAM's share of exact exchange comes from the electronic permittivity in r²SCAN, and wasn't made self-consistent. Fitted to the screening in the random-phase approximation on r²SCAN's bands, its inverse range is 1.37 Å⁻¹.", "The search can still miss a lower structure. In 91 settled defects of a random sample, twelve further random starting structures at each charge that they held lowered the least energy at some Fermi level by over 0.1 eV in 11, in r²SCAN's first supercell. The median of those falls was 0.4 eV (17% of the gap), and the largest 1.9 eV. Counting unstable charges too, 27 of 424 states fell by over 0.1 eV. This record's values include no such further random structures.", "To scale any error here, 0.1 eV is 4.9% of this crystal's gap in HSE06. The tests and other runs of ours that the methods' notes cite mostly used earlier builds of the programs."], "on r²SCAN": ["At a charge of +3, HSE06's search found another spin lower, by up to 3.21 eV. That may not have been run or counted in r²SCAN, so its energy there may be too high, and a level wrong or missing.", "Aligned by the mean electrostatic potential, HSE06's valence-band top lies 0.82 eV below r²SCAN's, and its conduction-band bottom 0.42 eV above r²SCAN's, whose gap is 0.79 eV with the supercell's settings. Unless it is said below, a deep level stays put while those edges move, so its depth changes by that edge's shift.", "With r²SCAN, VASP also relaxed the states that are stable or nearly so in a larger supercell, of 120 atoms whose images lie 12.7 Å apart, and corrected them likewise. That changed their energies by +0.02 eV at +1 and −0.01 eV at 0. The results include those changes, while the structures and the relaxation that follows a capture are the first cell's. Any other charge takes the change of the nearest one that was repeated. Counting from the valence-band top, the first cell alone gave (+1/0) at 1.10 eV.", "At a charge of +1, with four unpaired electrons and 82% of the atoms' spin on one Fe, it has 2 O at 1.84 Å, where Cu had 2 O at 1.84 Å. At a charge of 0, with three unpaired electrons and 90% of the atoms' spin on one Fe, it has 2 O at 1.85 Å, where Cu had 2 O at 1.84 Å.", "These energies put the crystal 34 meV per atom above its competing phases of other formulas, so it is taken as level with them, which narrows the chemical potentials' range or fixes them.", "At a charge of 0 the defect can capture a hole from the valence-band top, which frees 1.07 eV. The atoms then move, by 1.9 amu^½ Å in mass-weighted distance, and give 0.07 eV to phonons, so the emission peaks at 1.00 eV. They relax too little within the cell for the phonons' energy to be told from noise, but by a classical estimate the band is 0.14 eV wide at half its height at 300 K. As it came, that energy is 29 meV, for a Huang–Rhys factor of 2.4, which is only for information. The two states' parabolas cross 3.6 eV up, which is the classical barrier to capture without light. Any error in HSE06's gap passes into these energies. This isn't the light of a transition within Fe's own d or f shells, which wasn't calculated. With so little relaxation the barrier can't be told from noise either. In our tests of an earlier version of this method in GaN, emission peaks were 0.15 to 0.9 eV too low, or 4 to 26% of its gap.", "Where Fe has a partly filled d or f shell, its levels are less sure, since r²SCAN misplaces such a shell.", "No formation energy is given at a charge of +3, where the spin that lay lowest in PBEsol had some of its charge in a band, so that the one that was kept may be an excited state.", "O₂ is taken as no richer than at 1000 K and 1 bar, and all else is at 0 K.", "The chemical potentials rest on energies at 0 K in r²SCAN, by our DFT code, of the elements, the host and any competing phases, each relaxed within its symmetry and searched for lower magnetic states in small cells. Those phases were picked from lists of known and predicted crystals by earlier calculations and learned potentials' estimates, so one may have been missed. Unmeasured cells that seem to be only the host with a little of the guest weren't counted."], "on HSE06": ["Our DFT code then relaxed the perfect cell and four of the defect's structures in HSE06, on the same lattice. The perfect cell's atoms hardly moved. The valence-band top is the perfect cell's highest level, moved by HSE06's step from its k-point to the true top, and the gap of 2.0 eV is HSE06's by our DFT code.", "At each structure's end our DFT code searched for a lower electronic state, with the net spin free. The atoms were held in that search, so it can miss a state that is lower only once they have moved. At a charge of +3 the state that counts is that search's, with six unpaired electrons, and lies 3.21 eV below the state with no net spin from which the search began, which is part of its gain on relaxing.", "With r²SCAN, VASP also relaxed the states that are stable or nearly so in a larger supercell, of 120 atoms whose images lie 12.7 Å apart, and corrected them likewise. That changed their energies by +0.02 eV at +1 and −0.01 eV at 0. HSE06 wasn't run in that cell, and its energies at those charges are given the same changes. Any other charge takes the change of the nearest one that was repeated.", "As the Fermi level rises through the gap, the defect's charge goes from +1 to 0. (+1/0) lies 0.98 eV above the valence-band top and 1.05 eV below the conduction-band bottom. No negative state was found to be stable in the gap.", "Counting from the valence-band top, the study from r²SCAN's energies, in the same gap, has (+1/0) at 1.07 eV.", "At a charge of +1, with four unpaired electrons and 85% of the atoms' spin on one Fe, it has 2 O at 1.85 Å, where Cu had 2 O at 1.84 Å. At a charge of 0, with three unpaired electrons and 88% of the atoms' spin on one Fe, it has 2 O at 1.85 Å, where Cu had 2 O at 1.84 Å.", "The defect's own relaxation in HSE06 gained 3.50 eV at +3, 0.03 eV at +1 and 0.02 eV at 0.", "At a charge of +1 the defect can capture an electron from the conduction-band bottom, which frees 1.05 eV. The atoms then move, by 1.7 amu^½ Å in mass-weighted distance, and give 0.08 eV to phonons, so the emission peaks at 0.96 eV. Of that relaxation, 0.03 eV is the correction for the cell's size, mostly for the ions' polarisation beyond it. The motion and its forces are only those within the cell. They relax too little within the cell for the phonons' energy to be told from noise, but by a classical estimate the band is 0.16 eV wide at half its height at 300 K. As it came, that energy is 48 meV, for a Huang–Rhys factor of 1.8, which is only for information. The two states' parabolas cross 2.7 eV up, which is the classical barrier to capture without light. Any error in HSE06's gap passes into these energies. This isn't the light of a transition within Fe's own d or f shells, which wasn't calculated. With so little relaxation the barrier can't be told from noise either. This hybrid's light, as it's calculated here, wasn't checked against measurement.", "Where Fe has a partly filled d or f shell, its levels are less sure, since its starting structures and spins come from semilocal functionals, and a hybrid too can misplace such a shell.", "These further numbers aren't settled. Another state at a charge of +3 isn't counted, since a carrier is held only weakly or loosely, and a distortion that wasn't calculated might trap it. If it is counted, then by HSE06's own states, at +3, +1 and 0, the uncounted state at a charge of +3 misses being stable by 0.37 eV. The energy of so spread a hole depends on the cell. At its one k-point, the perfect crystal's highest filled level lies 0.11 eV below the valence-band top, and the hole gains up to 0.19 eV by exchange with itself."], "on DD-RSH-CAM": ["Our DFT code then relaxed the perfect cell and four of the defect's structures in DD-RSH-CAM, on the same lattice. The perfect cell's atoms hardly moved. The valence-band top is the perfect cell's highest level, moved by DD-RSH-CAM's step from its k-point to the true top, and the gap of 2.3 eV is DD-RSH-CAM's by our DFT code. DD-RSH-CAM's share of exact exchange falls from 100% at short range to 12% at long range, which is the inverse of the crystal's electronic permittivity, and is half way between at 0.3 Å. In our tests DD-RSH-CAM gives Cu₂O its measured gap, but makes those of CuCl, CuBr and CuI 0.5 to 0.8 eV too wide.", "A charge of +3 isn't counted, since its last carriers may belong to the host, and stay near the defect only in so small a cell. But it may be a real state of the defect.", "At each structure's end our DFT code searched for a lower electronic state, with the net spin held, since that search didn't finish in the perfect cell. The atoms were held in that search, so it can miss a state that is lower only once they have moved. For the states that count it found none more than 0.03 eV lower.", "With r²SCAN, VASP also relaxed the states that are stable or nearly so in a larger supercell, of 120 atoms whose images lie 12.7 Å apart, and corrected them likewise. That changed their energies by +0.02 eV at +1 and −0.01 eV at 0. DD-RSH-CAM wasn't run in that cell, and its energies at those charges are given the same changes. Any other charge takes the change of the nearest one that was repeated.", "As the Fermi level rises through the gap, the defect's charge seems to go from +3 to +1, then 0. (+3/+1) isn't settled: at a charge of +2, a further electron may well be held like the one before it, but this method can't show by how much. Whatever that state's energy, the charges +3 and +1 cross 1.30 eV above the valence-band top and 1.04 eV below the conduction-band bottom. The charge of +1 may not be stable at all, since the state at a charge of +2 may lie lower. (+1/0) isn't settled, and came out 1.94 eV above the valence-band top and 0.40 eV below the conduction-band bottom. No negative state was found to be stable in the gap.", "Counting from the valence-band top, the study from r²SCAN's energies, in HSE06's gap of 2.0 eV, has (+1/0) at 1.07 eV. That puts (+1/0) 0.96 eV below HSE06's conduction-band bottom.", "At a charge of +1, with four unpaired electrons and 34% of the atoms' spin on one Fe, it has 2 O at 1.87 Å, where Cu had 2 O at 1.84 Å. At a charge of 0, with three unpaired electrons and 41% of the atoms' spin on one Fe, it has 2 O at 1.88 Å, where Cu had 2 O at 1.84 Å. At a charge of +3, with four unpaired electrons, it has 2 O at 1.87 Å, where Cu had 2 O at 1.84 Å.", "The defect's own relaxation in DD-RSH-CAM gained 0.17 eV at +3, 0.05 eV at +1 and 0.06 eV at 0.", "The following capture's numbers are only for information, and aren't settled, since its level isn't. At a charge of 0 the defect can capture a hole from the valence-band top, which frees 1.94 eV. The atoms then move, by 1.1 amu^½ Å in mass-weighted distance, and give 0.06 eV to phonons, so the emission peaks at 1.88 eV. They relax too little within the cell for the phonons' energy to be told from noise, but by a classical estimate the band is 0.13 eV wide at half its height at 300 K. As it came, that energy is 62 meV, for a Huang–Rhys factor of 1.0, which is only for information. The two states' parabolas cross 14.3 eV up, which is the classical barrier to capture without light. Any error in DD-RSH-CAM's gap passes into these energies.", "Where Fe has a partly filled d or f shell, its levels are less sure, since its starting structures and spins come from semilocal functionals, and a hybrid too can misplace such a shell. ", "No charge more positive than +3 was calculated, though it may reach one, so a level may be missing, and the formation energy too high."]}, "run_times": ["HSE06 single point, with a search for lower states, in our DFT code, 2 runs (54 atoms): 450 to 1,143 s each on 8 vCPUs (AMD EPYC).", "HSE06 relaxation, with a search for lower states, in our DFT code, 6 runs (54 atoms): 177 to 8,819 s each on 8 vCPUs (AMD EPYC, Intel Xeon).", "HSE06 band edges of the host in our DFT code (6 atoms): 7 s on 16 vCPUs (AMD EPYC).", "DD-RSH-CAM single point, with a search for lower states, in our DFT code, 2 runs (54 atoms): 2,666 to 2,898 s each on 8 vCPUs (AMD EPYC).", "DD-RSH-CAM relaxation, with a search for lower states, in our DFT code, 5 runs (54 atoms): 681 to 7,939 s each on 8 vCPUs (AMD EPYC, Intel Xeon).", "DD-RSH-CAM band edges of the host in our DFT code (6 atoms): 8 s on 16 vCPUs (AMD EPYC).", "HSE06 single point of a reference in our DFT code, 2 runs (1 atoms): 38 to 72 s each on 8 vCPUs (AMD EPYC).", "r²SCAN single point, with a search for lower states, in our DFT code, 3 runs (54 atoms): 72 to 1,003 s each on 8 vCPUs (Intel Xeon).", "r²SCAN single point of a reference in our DFT code, 2 runs (1 atoms): 4 to 8 s each on 8 vCPUs (AMD EPYC)."]}